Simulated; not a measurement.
{"formula": "HfZr2Ni2Pd2As4", "space_group": "Pm", "property": "electric field gradients and quadrupole couplings", "method": {"name": "r²SCAN", "program": "our DFT code", "known_error": "In our tests on 74 crystals, 83 quadrupole couplings of various elements lay typically 10% from the measured ones, and within 25% four times in five, though small ones can be far off."}, "notes": ["The gradients are for atoms at rest. Vzz is the tensor's principal value of largest size. A coupling is the size of eQVzz/h, for the isotope's tabulated quadrupole moment Q (Stone, IAEA, INDC(NDS)-0833, 2021). A site's number counts its element's sites in the structure's order.", "Spin–orbit coupling is left out, which can move the gradients at and beside Hf. In our tests it moved some heavy elements' by next to nothing, and Bi's in Bi₂Se₃ by over half."], "caution": "Some of these results are doubtful; see the notes after them.", "values": {"sites": {"Hf": {"Vzz_1e21_V_per_m2": -7.16, "asymmetry": 0.34, "isotope": "177Hf", "quadrupole_coupling_size_MHz": 583, "highest_NQR_line_MHz": 123}, "Zr1": {"Vzz_1e21_V_per_m2": -3.96, "asymmetry": 0.56, "isotope": "91Zr", "quadrupole_coupling_size_MHz": 16.9, "highest_NQR_line_MHz": 4.79}, "Zr2": {"Vzz_1e21_V_per_m2": 5.6, "asymmetry": 0.69, "isotope": "91Zr", "quadrupole_coupling_size_MHz": 23.8, "highest_NQR_line_MHz": 6.63}, "Ni1": {"Vzz_1e21_V_per_m2": -1.69, "asymmetry": 0.14, "isotope": "61Ni", "quadrupole_coupling_size_MHz": 6.63, "highest_NQR_line_MHz": 3.32}, "Ni2": {"Vzz_1e21_V_per_m2": 3.51, "asymmetry": 0.12, "isotope": "61Ni", "quadrupole_coupling_size_MHz": 13.8, "highest_NQR_line_MHz": 6.9}, "Pd1": {"Vzz_1e21_V_per_m2": null}, "Pd2": {"Vzz_1e21_V_per_m2": null}, "As1": {"Vzz_1e21_V_per_m2": -3.38, "asymmetry": 0.54, "Vzz_axis": "along b", "isotope": "75As", "quadrupole_coupling_size_MHz": 25.4, "highest_NQR_line_MHz": 13.3}, "As2": {"Vzz_1e21_V_per_m2": -13.8, "asymmetry": 0.8, "Vzz_axis": "towards a neighbouring Zr", "isotope": "75As", "quadrupole_coupling_size_MHz": 104, "highest_NQR_line_MHz": 57.2}, "As3": {"Vzz_1e21_V_per_m2": 11.3, "asymmetry": 0.08, "Vzz_axis": "towards a neighbouring Pd", "isotope": "75As", "quadrupole_coupling_size_MHz": 84.9, "highest_NQR_line_MHz": 42.5}, "As4": {"Vzz_1e21_V_per_m2": 7.46, "asymmetry": 0.35, "Vzz_axis": "at 16° to its shortest bond (to Ni)", "isotope": "75As", "quadrupole_coupling_size_MHz": 56.1, "highest_NQR_line_MHz": 28.6}}}, "structure": {"cell": {"a": 6.591, "b": 3.864, "c": 7.39, "beta": 91.17}, "sites": [["Hf", "1a", 0, 0, 0], ["Zr", "1a", 0.4879, 0, 0.8677], ["Zr", "1b", 0.9325, 0.5, 0.3865], ["Ni", "1a", 0.0836, 0, 0.6391], ["Ni", "1b", 0.8426, 0.5, 0.7511], ["Pd", "1a", 0.6057, 0, 0.2584], ["Pd", "1b", 0.304, 0.5, 0.1298], ["As", "1a", 0.2156, 0, 0.336], ["As", "1a", 0.7143, 0, 0.583], ["As", "1b", 0.2087, 0.5, 0.7846], ["As", "1b", 0.7158, 0.5, 0.0533]], "relaxed_in": "r²SCAN", "starting_structure": "a calculated one from the Open Quantum Materials Database"}, "ground_state": {"method": "r²SCAN", "program": "our DFT code", "energy_above_hull_meV_per_atom": 13, "magnetic_order": "none"}, "notes_on_the_results": {"notes": ["In 10²¹ V/m², Vzz comes out as −3.27 (asymmetry 0.64) at Pd1 and +2.64 (asymmetry 0.12) at Pd2. That isn't given as a value, since it's what is left of large parts that cancel, on which our codes have disagreed.", "By Löwdin's projections, As2's p orbital along the axis of Vzz holds 1.35 electrons, and the two across it 1.25 each on average; As3's p orbital along the axis of Vzz holds 1.22 electrons, and the two across it 1.32 each on average; As4's p orbital along the axis of Vzz holds 1.27 electrons, and the two across it 1.31 each on average. These counts move charge from anions to cations, so they compare only between sites with like neighbours, and to about 0.03 electron. In our tests an imbalance of under 0.2 electron followed the gradient poorly.", "The gradient at Ni1 and Ni2 is less sure than the known error says. In our repeats of gradients over 0.3 × 10²¹ V/m² that passed our other checks, our DFT code's and VASP's sizes differed by over a quarter at 17 of 48 sites of Ni and 12 of 44 of Ir, against 4% of all others.", "At Hf, Zr1, Zr2, Ni1 and Ni2, a coarser mesh of k-points may change the gradient by up to a quarter, or by 0.04 × 10²¹ V/m² where it is small."]}, "run_times": {"this_property": ["Our DFT code, r²SCAN single point with electric field gradients, 2 runs (11 atoms): 30 s (480 k-points) and 65 s (1,008 k-points) on 16 vCPUs (AMD EPYC).", "Our DFT code, r²SCAN single point (11 atoms, 480 k-points): 35 s on 16 vCPUs (AMD EPYC).", "Together these used 35 vCPU-minutes."]}}